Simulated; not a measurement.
{"formula": "Cd5(AsO4)3Cl", "space_group": "P6_3/m", "property": "spin–orbit splittings at the band edges", "method": {"name": "r²SCAN with spin–orbit coupling", "program": "dft", "known_error": "In our tests on 11 semiconductors with no atom heavier than tellurium, r²SCAN's split-off energies were typically 5% under the measured ones (in Carrier and Wei, arXiv:cond-mat/0403409), while its gaps are usually too narrow, and its spin splittings have had only one test against measurement (Sakano et al., arXiv:1205.3005)."}, "notes": ["The bands, and so the gap, were made self-consistent with spin–orbit coupling, with no atom moved.", "The crystal has an inversion, which with time reversal keeps every level twofold, so no band's spins are split.", "The remaining notes are on the crystal's structure and ground state.", "The gap of an oxide of Zn, Cd, In or tetravalent Sn in r²SCAN is often half the real one."], "structure": {"cell": {"a": 10.099, "c": 6.534}, "sites": [["Cd", "4f", "1/3", "2/3", 0.0025], ["Cd", "6h", 0.2744, 0.0337, 0.25], ["As", "6h", 0.4062, 0.3815, 0.25], ["O", "6h", 0.1599, 0.643, 0.25], ["O", "6h", 0.539, 0.1407, 0.25], ["O", "12i", 0.0825, 0.3443, 0.5463], ["Cl", "2a", 0, 0, 0.25]], "relaxed_in": "r²SCAN", "starting_structure": "a calculated one from the Materials Cloud three-dimensional crystals database, as copied in the data set Massive Atomic Diversity"}, "values": {"r²SCAN_gap_without_the_coupling_eV": 1.99, "r²SCAN_gap_with_the_coupling_eV": 1.99, "valence_top_at": "Γ", "conduction_bottom_at": "Γ", "valence_spin_splitting_meV": 0, "valence_spin_splitting_coefficient_α_eV_Å": 0, "conduction_spin_splitting_meV": 0, "conduction_spin_splitting_coefficient_α_eV_Å": 0}, "ground_state": {"method": "r²SCAN", "program": "dft", "energy_above_hull_meV_per_atom": 0, "magnetic_order": "none"}, "notes_on_the_results": {"notes": ["Without the coupling, neither edge is a threefold level that lies clear of the other bands, so no split-off energy is given."]}, "run_times": {"this_property": ["r²SCAN+SOC single point with band energies (42 atoms, 36 k-points, with a search for the band edges over many further k-points): 44 s on 16 vCPUs (AMD EPYC)."]}}